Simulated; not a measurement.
{"formula": "CaCuSi2", "space_group": "Cmcm", "property": "optical response and colour of a metal", "method": {"name": "r²SCAN", "program": "dft", "known_error": "In our tests on 21 metals, its reflectance near 633 nm missed the measured one by 4 percentage points in the median, but by 19 to 28 in copper, TiN and AuAl₂, and in an earlier test by 38 in VN."}, "notes": ["The spectrum is that of independent particles, without local fields or spin–orbit coupling. The free electrons' damping isn't calculated, but taken as 0.1 eV. The transitions between bands are smeared by 0.1 eV, and their lifetimes, which would smooth peaks and dips, are left out.", "A reflectance is a flat surface's at normal incidence, and the colour is that of its mirror reflection in daylight. They and ε are means over polarisations. The film is free-standing and has that mean ε, and the sunlight is AM1.5G. The sphere is far smaller than the wavelength, and a value for a range is a mean over photon energy. The dip is the lowest clear local minimum from 390 to 750 nm, and its place is only rough.", "r²SCAN puts the filled d bands of Cu too high, so any transitions from them begin too low, in a true metal by some tenths of an eV.", "The lowest plasmon is taken as the first energy at which ε₁ rises through zero with an ε₂ under 2, or under 5 if that zero is sharp. The strongest peak of energy loss can lie far higher. Over 8 eV ε₁ often grazes zero, so the plasmon can be many eV wide, and another zero could have counted. Its energy hasn't been tested against measurement."], "structure": {"cell": {"a": 4.106, "b": 17.456, "c": 3.899}, "sites": [["Ca", "4c", 0, 0.1057, 0.25], ["Cu", "4c", 0, 0.3281, 0.25], ["Si", "4c", 0, 0.4623, 0.25], ["Si", "4c", 0, 0.7512, 0.25]], "relaxed_in": "r²SCAN", "starting_structure": "a calculated one from the Open Quantum Materials Database"}, "values": {"unscreened_plasma_energy_of_free_electrons_eV": 4.96, "least_unscreened_plasma_energy_over_polarisations_eV": 1.88, "polarisation_of_plasmon_and_onset": "along a", "lowest_plasmon_eV": 15.56, "interband_onset_eV": null, "reflectance_percent": {"450 nm": 46, "550 nm": 45, "633 nm": 46, "650 nm": 45}, "permittivity_at_633_nm": {"ε1": 5.0, "ε2": 14}, "dip_in_reflectance": {"wavelength_nm": 490, "reflectance_percent": 44}, "interband_ε2": {"0.5 eV": 17, "0.75 eV": 16, "1 eV": 16, "1.25 eV": 12, "1.5 eV": 11, "2 eV": 14, "3 eV": 15, "5 eV": 8.7}, "colour_CIELAB": {"L*": 73, "a*": 2, "b*": -1, "C*": 2}, "sunlight_absorbed_by_an_opaque_piece_percent": 47, "daylight_through_a_10_nm_film_percent": 31, "width_of_hyperbolic_range_eV": 0.27, "absorption_of_a_small_sphere_in_water_um2_per_um3": {"400 to 700 nm": 15, "700 to 1350 nm": 8.0}, "mean_interband_ε2_from_800_to_2500_nm": 14}, "ground_state": {"method": "r²SCAN", "program": "dft", "energy_above_hull_meV_per_atom": 39, "magnetic_order": "none"}, "notes_on_the_results": {"notes": ["The free electrons' plasma energy is 4.96 eV (6.1 along a, 1.9 along b and 5.7 along c). The plasmon is given for light polarised along a, where the crystal conducts best. That polarisation's ε₁ first rises through zero at 2.18 eV, but with an ε₂ of 12 that is too damped to count as a plasmon. The lowest zero that is sharp, or has little loss, is the plasmon at 15.56 eV.", "Up to 8 eV, the mean ε₂ of the transitions between bands has a local peak of 15 at 2.8 eV. For light polarised along a, the ε₂ of the transitions between bands is already over 1 at 0.3 eV, the lowest energy that is looked at, so no onset is given. A clear window, in which it stays under 1 just above the plasmon, is looked for only where the plasmon lies under 5 eV.", "At 633 nm, by axis, ε is −0.69 + 13i along a, 14 + 10i along b and 1.6 + 18i along c. Depending on the polarisation, it reflects 48% along a, 40% along b and 51% along c, a contrast of 11 points.", "The absorption of a small sphere of it in water has no strong, clear peak between 0.5 and 5 eV, but rises to 62 μm² per μm³ by 5 eV. The sphere's plasmon needs ε₁ near −3.5 and a small ε₂.", "From 0.42 eV to 0.69 eV the crystal is hyperbolic: ε₁ is negative for one polarisation and positive for another, and in both larger in size than ε₂. The loss matters least at 0.55 eV, where ε is −114 + 43i along a, 26 + 18i along b and −92 + 29i along c. Its lower end is set by the positive ε₁, and just beyond it ε is 16 + 17i along b. Its upper end is set by the positive ε₁, and just beyond it ε is 25 + 26i along b."]}, "run_times": {"this_property": ["r²SCAN single point with independent-particle optics (8 atoms, 432 k-points, 216-point k-mesh for the optics, 90 bands, k·p interpolation between the k-points): 63 s on 4 vCPUs (AMD EPYC)."]}}